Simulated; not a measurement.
{"formula": "Pb", "space_group": "Fm-3m", "property": "orbital make-up of the electronic states", "method": {"name": "r²SCAN, with Löwdin's projections of the states", "program": "our DFT code", "known_error": "In our tests on 61 crystals, our DFT code and VASP agreed within 0.05 eV on a centre and 1 point on a share nine times in ten, but another choice of orbitals often changes a share by 10 to 60% of itself, and typically moves a centre by 0.1 eV, or by 0.3 for an early metal's d and 0.7 for a metal's p."}, "notes": ["Our DFT code projects the states on free atoms' orbitals, made orthogonal by Löwdin's method, and our own script averages over energy, so counts and shares are approximate.", "A shell's centre is the mean energy of the middle 80% of its filled states, over all its element's atoms, and its marks are the means around their 10% and 90% points. Its count includes its share of the bonds, so a formally empty shell has one too.", "Energies are from the Fermi level, and states are counted down to −17 eV. A shell may have gaps between its marks, so its centre is a mean and needn't be a level. Weight in a distant band can pull a mark far out, and the centre too.", "Densities of states are of both spins, and are converged to about 5%, except beside narrow peaks and in dips. Those at the Fermi level are averaged over about 0.1 eV, so beside a steep edge they take in its tail.", "The rest of the states lies in shells that aren't named, such as most elements' outer s, or in no orbital, as between the atoms.", "These states are calculated without spin–orbit coupling, which would split Pb 6p."], "caution": "The crystal's structure or ground state is in some doubt; see the notes after the results.", "structure": {"cell": {"a": 4.997}, "sites": [["Pb", "4a", 0, 0, 0]], "relaxed_in": "r²SCAN", "starting_structure": "a calculated one from the Materials Project"}, "values": {"filled_shells": {"Pb 6s": {"electrons_per_atom": 1.8, "centre_eV": -8.23, "lower_mark_eV": -10.6, "upper_mark_eV": -3.9}, "Pb 6p": {"electrons_per_atom": 2.1, "centre_eV": -2.76, "lower_mark_eV": -9.1, "upper_mark_eV": -0.5}}, "states_at_the_fermi_level_per_eV_per_atom": 0.49, "mean_states_per_eV_per_atom_in_ranges_from_the_fermi_level": {"−1.5 to 0 eV": 0.48, "−0.3 to 0 eV": 0.5, "0 to 0.3 eV": 0.5, "0 to 1.5 eV": 0.55}, "shares_at_the_fermi_level_percent": {"Pb 6p": 86, "Pb 6s": 11, "the rest": 3}, "states_at_the_fermi_level_per_eV_per_atom_of_its_element": {"Pb 6s": 0.056, "Pb 6p": 0.42}}, "ground_state": {"method": "r²SCAN", "program": "our DFT code", "energy_above_hull_meV_per_atom": 0, "magnetic_order": "none"}, "notes_on_the_results": {"notes": ["Within 1.5 eV of the Fermi level the density of states, per eV and atom and averaged over about 0.1 eV, is highest (0.64) at the upper end of that range. Within 1.5 eV of the Fermi level it is lowest (0.37) at the lower end of that range.", "The remaining notes are on the crystal's structure and ground state.", "The crystal's relaxation moved far from the starting structure.", "The crystal's relaxation began in space group C2/m with 2 atoms in the primitive cell, and ended within 0.03 Å of the higher symmetry of space group Fm-3m."]}, "run_times": {"this_property": ["Our DFT code, r²SCAN single point with density of states (1 atom, 12×12×12 k-mesh, 23×23×23 k-mesh for the density of states): 12 s on 4 vCPUs (AMD EPYC)."]}}